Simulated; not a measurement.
{"formula": "Ce5Si3", "space_group": "I4/mcm", "property": "relaxed structure and formation energy", "method": {"name": "r²SCAN", "program": "dft", "known_error": "On alloys and other crystals with few anions or none in our tests, it missed measured formation enthalpies by 0.05 eV per atom and volumes by 1.5% on average."}, "notes": ["A learned potential took the relaxation's first steps, and DFT finished it. No distortion of lower symmetry was looked for, except any that an order of spins or orbitals brings, so the crystal may be unstable against one.", "The hull is built from a list of measured and predicted phases of these elements, in the same method. Most of those were relaxed by a learned potential and then loosely by DFT, which in a few left the potential's cell as it was.", "The states at the Fermi level are averaged over about 0.1 eV.", "A label such as Ce1 counts that element's sites, in the structure's order.", "The formation energy is relative to fcc Ce and diamond Si.", "r²SCAN leaves the 4f electron of trivalent Ce at the Fermi level, which can make an insulator a metal. A partly filled 4f shell has several states in r²SCAN, and a calculation can end in one that is up to 0.1 eV per atom above the lowest.", "r²SCAN can give a metal moments that are too large, or that the real one lacks, and can choose the wrong order.", "The moment on Ce is the spin alone, without the orbital moment, which opposes the spin and is usually larger."], "caution": "Some of these results are doubtful; see the notes after them.", "values": {"formation_energy_eV_per_atom": -0.633, "energy_above_hull_meV_per_atom": 0, "cohesive_energy_eV_per_atom": 4.87, "band_gap_eV": 0.0, "states_at_fermi_level_per_eV_per_atom": 1.16, "unenhanced_sommerfeld_coefficient_mJ_per_K2_per_mol_of_atoms": 2.73, "density_g_per_cm3": 6.52, "volume_Å3_per_atom": 24.99, "magnetic_order": "ferromagnetic", "kind_of_order_is_decided_in_this_method": true, "net_moment_μB_per_formula_unit": 6.88, "dimensions_of_bonding": 3, "is_polar": false, "nearest_neighbours_Å": {"Si–Si": 2.48, "Ce–Ce": 2.94, "Ce–Si": 3.03}, "neighbours": {"Ce1": "6 Si (4 at 3.17 and 2 at 3.24 Å) and 8 Ce at 3.49 Å", "Ce2": "11 Ce (1 at 2.94 and 10 at 3.49 to 4.07 Å) and 5 Si (1 at 3.03, 2 at 3.09 and 2 at 3.14 Å)", "Si1": "10 Ce (8 at 3.14 and 2 at 3.24 Å)", "Si2": "1 Si at 2.48 Å and 8 Ce (2 at 3.03, 4 at 3.09 and 2 at 3.17 Å)"}, "lowest_mixture_of_other_formulas": [{"formula": "Ce3Si2", "space_group": "P4/mbm", "share_of_atoms": 0.625, "formation_energy_eV_per_atom": -0.642, "structure_is_from": "the Materials Project"}, {"formula": "Ce2Si", "space_group": "Pnma", "share_of_atoms": 0.375, "formation_energy_eV_per_atom": -0.549, "structure_is_from": "Alexandria"}], "energy_above_that_mixture_meV_per_atom": -25}, "measured": ["Measured: Sommerfeld coefficient 156 mJ/(K²·mol of atoms) (Cr5B3 type, low-temperature value, magnetically ordered state, zero field).", "Measured: band gap 0 eV (Cr5B3 type, a metal, no gap).", "Measured: density 6.079 g/cm³ (X-ray)."], "structure": {"cell": {"a": 7.852, "c": 12.971}, "sites": [["Ce", "4c", 0, 0, 0], ["Ce", "16l", 0.1822, 0.6822, 0.1528], ["Si", "4a", 0, 0, 0.25], ["Si", "8h", 0.3882, 0.8882, 0]], "relaxed_in": "r²SCAN", "before_relaxation": {"source": "a calculated one from the Materials Project", "space_group": "I4/mcm", "cell": {"a": 7.854, "c": 13.006}, "sites": [["Ce", "4c", 0, 0, 0], ["Ce", "16l", 0.182, 0.682, 0.1525], ["Si", "4a", 0, 0, 0.25], ["Si", "8h", 0.3882, 0.8882, 0]]}}, "notes_on_the_results": {"notes": ["Learned potentials relaxed some other structures of this formula and put them higher, and DFT didn't calculate them, so one may still be lower. The nearest is in space group P6_3/mcm, and is estimated to lie about 25 meV per atom higher.", "The relaxed crystal is itself among the listed phases, one from the Materials Project, and the Materials Project or the COD lists a sample in its space group."]}, "run_times": {"relaxation_and_ground_state": ["r²SCAN single point, 2 runs (16 atoms): 43 s (5×5×5 k-mesh, light settings) and 78 s (3×3×3 k-mesh, spin-polarised) on 4 vCPUs (AMD EPYC).", "r²SCAN single point, 20 runs (spin-polarised): from 35 s (16 atoms, 5×5×5 k-mesh, light settings) to 17 min (64 atoms, 32 k-points, light settings) on 16 vCPUs (AMD EPYC), summing to 79 min.", "r²SCAN relaxation, 2 runs (spin-polarised): 2.9 min (16 atoms, 5×5×5 k-mesh, 8 steps) and 13 min (32 atoms, 75 k-points, 7 steps) on 16 vCPUs (AMD EPYC).", "r²SCAN single point with band energies (16 atoms, 245 k-points, bands at 70 k-points, spin-polarised): 2.3 min on 16 vCPUs (AMD EPYC).", "Together these used 26 vCPU-hours."]}}